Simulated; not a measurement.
{"formula": "Tm2CdS4", "space_group": "Fd-3m", "property": "large polarons", "method": {"name": "r²SCAN, by Fröhlich's model and Feynman's solution of it, from the band masses, the Born charges and the vibrations at Γ", "program": "our DFT code", "known_error": "In our tests on six simple semiconductors and halides, the electrons' coupling lay within 20% of the value that follows from measurements in five (listed by Devreese, arXiv:cond-mat/0004497) and was half of it in CuCl (whose measured phonon we took from memory), and holes, edges of d or f bands and compounds of Pb, Bi or Po weren't tested; none of those tests used our PAW files with 4f in the core."}, "notes": ["With 4f held in the core, the band edges are those of the other electrons, and the real crystal may have a 4f level between them.", "Masses are in electron masses, at the polar phonons' energy from each band edge, and α is the Fröhlich coupling. The model leaves out short-range forces, which can trap a carrier whatever its α.", "The remaining notes are on the crystal's structure and ground state.", "Tm is calculated as trivalent, with its 4f electrons held in the core, so their moment and levels are left out. Its PAW file is pslibrary's, regenerated with an added f projector that was set by agreement with VASP.", "Tm's empty 4f level may really lie below the conduction band, and narrow the gap.", "The gap in r²SCAN is typically 20 to 30% too narrow, by our tests."], "caution": "The crystal's structure or ground state is in some doubt; see the notes after the results.", "structure": {"origin_choice": 2, "cell": {"a": 11.113}, "sites": [["Tm", "16c", 0, 0, 0], ["Cd", "8b", 0.375, 0.375, 0.375], ["S", "32e", 0.2422, 0.2422, 0.2422]], "relaxed_in": "r²SCAN", "starting_structure": "a calculated one from the Materials Project"}, "values": {"electron_frohlich_coupling": 1.03, "electron_polaron_binding_meV": 37, "electron_polaron_mass_m_e": 0.31, "hole_frohlich_coupling": 1.98, "hole_polaron_binding_meV": 73, "hole_polaron_mass_m_e": 1.6, "mean_longitudinal_polar_phonon_meV": 36}, "ground_state": {"method": "r²SCAN", "program": "our DFT code", "energy_above_hull_meV_per_atom": 0, "magnetic_order_without_4f_moments": "none"}, "notes_on_the_results": {"notes": ["ε∞ is 5.54 and ε₀ is 12.9, and 1/ε∞ − 1/ε₀, as a mean over directions, is 0.103. The longitudinal polar modes that screen most lie between 30 and 41 meV.", "Electrons, at Γ: the conductivity mass is 0.26, and α uses ⟨√m⟩² = 0.26. Summed over the polar modes, α is 1.03, and with a mean phonon of 36 meV the length √(ħ/2mω) is 20.2 Å. The polaron is bound by 37.3 meV, and its mass is 0.31.", "Holes, at Γ: the conductivity mass is 1.1, and α uses ⟨√m⟩² = 0.97, over 3 bands. Summed over the polar modes, α is 1.98, and with a mean phonon of 36 meV the length √(ħ/2mω) is 10.5 Å. The polaron is bound by 73.0 meV, and its mass is 1.6. The bands' mixing, which is left out, would make the polaron heavier. By direction and band, the masses run from about 0.22 to 3.0 or more, so one mass stands for them only roughly.", "The remaining notes are on the crystal's structure and ground state.", "Learned potentials relaxed some other structures of this formula and put them higher, and DFT didn't calculate them, so one may still be lower."]}, "run_times": {"this_property": ["Our DFT code, r²SCAN DFPT Γ-point phonons, permittivity and Born charges with their ground state (14 atoms, 4×4×4 k-mesh, 6×6×6 k-mesh for the field's response in a reduced basis): 3.4 min on 16 vCPUs (AMD EPYC).", "Our DFT code, r²SCAN single point with band energies (14 atoms, 3×3×3 k-mesh, bands at 49 k-points): 7 s on 16 vCPUs (AMD EPYC).", "Together these used 56 vCPU-minutes."]}}